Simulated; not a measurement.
{"property": "segregation of a dopant, solute or vacancy to a planar fault", "host": "Ru", "host_structure": "fcc", "fault": "coherent twin boundary on (1 1 1)", "guest": "W on a site of Ru", "series": ["Guests on sites of Ru at the coherent twin boundary on (1 1 1) in fcc Ru"], "definition": "A segregation energy is that of the cell with the guest at a site, less that with it at the reference, 8.7 Å from the fault's middle. A negative one means that the fault binds the guest.", "method": "r²SCAN, with plane waves and PAW, in a fixed periodic cell of 192 sites, in which the faults lie 17 Å apart and the guest 9.3 Å from its images. The learned potential PET-MAD, which knows no charge, relaxed 15 starts, with the guest or its neighbours pushed off each site. r²SCAN relaxed every atom, from each ideal site, keeping each start's symmetry. The plane waves faded out smoothly about a cutoff of 450 eV, with Gaussian smearing of 0.2 eV, and energies are taken to zero width. It was relaxed on 4×4×1 k-points, and its energy is on 7×7×2. The DFT code's search for lower electronic states ran on each final structure, on the coarser mesh, and included magnetic ones. PBEsol and RPBE repeated the main sites as single points on r²SCAN's structures, at 360 and 360 eV. The structures were scaled by 0.996 for PBEsol and 1.012 for RPBE, which brings the pure host to that functional's own volume. There is no spin–orbit coupling, and no vibration or temperature. Neighbours are listed out to 3.27 Å, or to 1.22 times the nearest one's distance if that is more.", "known_errors": "No segregation energy has been checked directly. The changes that they imply in an intrinsic fault's energy missed their check against four measured alloys of Cu and Ag, with 5 to 10% of solute: all fell, as measured, but the median error was 75% (8 mJ/m²), and the three of Cu fell too far. Wider or longer cells, or denser k-meshes, moved the energies of ten substitutional solutes in nonmagnetic elemental metals by 0.005 eV (5%) on average, and at most by 0.02. Larger cells weren't tried in compounds. A search with three times the starts and no symmetry changed one of 13 cases drawn at random, none of them an interstitial, by over 0.01 eV. That was Ni in TiN, by 0.06, which can leave its site in several directions. A metal's expansion is an estimate, corrected by the finer mesh's stress and a guessed stiffness, and can differ by 0.05 Å from its relaxed structure's.", "doubts": ["Some of these results are doubtful; see the notes after them."], "segregation_energy_on_the_site_nearest_the_fault's_middle_eV": {"r2SCAN": -0.037, "PBEsol": -0.027, "RPBE": -0.038}, "agreement": "The methods agree on the sign. They span 0.011, or 32% of their mean size.", "lowest_site_near_the_fault": {"height_ang": -2.14, "segregation_energy_eV": {"r2SCAN": -0.046, "PBEsol": -0.042, "RPBE": -0.04}}, "sites": [{"height_ang": 0.0, "segregation_energy_eV": {"r2SCAN": -0.037, "PBEsol": -0.027, "RPBE": -0.038}, "r2SCAN": {"without_the_guest": {"stacking": "hexagonal", "neighbours_ang": "6 Ru at 2.638, 6 Ru at 2.677", "bader_charge_e": 0.01}, "neighbours_ang": "6 Ru at 2.659, 6 Ru at 2.684", "move_off_the_site_ang": 0.0, "bader_charge_e": 0.93, "segregation_on_the_coarser_mesh_eV": -0.036}}, {"height_ang": -2.14, "segregation_energy_eV": {"r2SCAN": -0.046, "PBEsol": -0.042, "RPBE": -0.04}, "r2SCAN": {"without_the_guest": {"stacking": "cubic", "neighbours_ang": "3 Ru at 2.638, 6 Ru at 2.677, 3 Ru at 2.709", "bader_charge_e": 0.0}, "neighbours_ang": "3 Ru at 2.651, 6 Ru at 2.693, 3 Ru at 2.720", "move_off_the_site_ang": 0.01, "bader_charge_e": 0.89, "segregation_on_the_coarser_mesh_eV": -0.043}}, {"height_ang": -4.36, "segregation_energy_eV": {"r2SCAN": -0.026}, "r2SCAN": {"without_the_guest": {"stacking": "cubic", "neighbours_ang": "3 Ru at 2.661, 6 Ru at 2.677, 3 Ru at 2.709", "bader_charge_e": -0.01}, "neighbours_ang": "3 Ru at 2.677, 6 Ru at 2.686, 3 Ru at 2.730", "move_off_the_site_ang": 0.0, "bader_charge_e": 0.88, "segregation_on_the_coarser_mesh_eV": -0.029}}, {"height_ang": -6.53, "segregation_energy_eV": {"r2SCAN": -0.023}, "r2SCAN": {"without_the_guest": {"stacking": "cubic", "neighbours_ang": "3 Ru at 2.661, 6 Ru at 2.677, 3 Ru at 2.682", "bader_charge_e": 0.01}, "neighbours_ang": "3 Ru at 2.676, 6 Ru at 2.689, 3 Ru at 2.699", "move_off_the_site_ang": 0.0, "bader_charge_e": 0.9, "segregation_on_the_coarser_mesh_eV": -0.024}}, {"height_ang": -8.72, "role": "the reference", "stands_at_eV": 0.0, "r2SCAN": {"without_the_guest": {"stacking": "cubic", "neighbours_ang": "6 Ru at 2.677, 6 Ru at 2.682", "bader_charge_e": 0.0}, "neighbours_ang": "6 Ru at 2.688, 6 Ru at 2.697", "move_off_the_site_ang": 0.0, "bader_charge_e": 0.89}}], "change_in_the_fault's_energy_for_each_percent_of_those_sites_mJ_per_m2": {"about": "It's an estimate for dilute guests spread at random, with no segregation. One part sums the energies on the 5 atomic planes of Ru nearest the fault, and is uncertain by about 3.0, from the reference alone. The other is from the fault's own stress, as each per cent changes the lattice by +0.058%, taken as alike along all axes.", "r2SCAN": -6.9, "its_parts": {"from_the_sites": -4.7, "from_the_lattice": -2.2}}, "relaxation_volume_at_the_reference_from_the_cell's_pressure_r2SCAN_ang3": 2.4, "clean_fault_r2SCAN": {"energy_mJ_per_m2": -252, "expansion_along_the_normal_ang": -0.04, "volume_for_each_site_ang3": 13.53}, "perfect_crystal_r2SCAN": {"space_group": "Fm-3m (225)", "unstrained_cell_to_which_the_indices_refer": {"a_ang": 3.786, "b_ang": 3.786, "c_ang": 3.786, "alpha": 90.0, "beta": 90.0, "gamma": 90.0}, "bulk_modulus_at_fixed_shape_and_sites_GPa": 332}, "structures_r2SCAN": {"about": "The atoms are those nearest the guest, in Å from it, with z along the fault's normal.", "cell_ang": [[8.031, -4.636, 0.0], [0.0, 9.273, 0.0], [0.0, 0.0, 34.883]], "at_a_height_of_0.0_ang": ["W 0.000 0.000 0.000", "Ru -1.350 0.779 -2.154", "Ru -1.350 0.779 2.154", "Ru 0.000 -1.559 -2.154", "Ru 0.000 -1.559 2.154", "Ru 1.350 0.779 -2.154", "Ru 1.350 0.779 2.154", "Ru 1.336 2.328 0.000", "Ru 2.684 -0.007 0.000", "Ru -1.348 -2.321 0.000", "Ru 1.348 -2.321 0.000", "Ru -2.684 -0.007 0.000", "Ru -1.336 2.328 0.000", "Ru -2.672 -1.542 -2.140", "Ru -2.672 -1.542 2.140", "Ru 2.672 -1.542 -2.140", "Ru 2.672 -1.542 2.140", "Ru 0.000 3.085 -2.140", "Ru 0.000 3.085 2.140", "Ru -2.681 3.092 -2.137", "Ru -2.681 3.092 2.137", "Ru 1.337 -3.867 -2.137", "Ru 1.337 -3.867 2.137", "Ru -1.335 -0.771 -4.367", "Ru -1.335 -0.771 4.367", "Ru 0.000 1.541 -4.367", "Ru 0.000 1.541 4.367", "Ru 1.335 -0.771 -4.367", "Ru 1.335 -0.771 4.367", "Ru -4.015 -2.318 0.000"], "at_the_reference": ["W 0.000 0.000 0.000", "Ru 1.344 2.328 0.000", "Ru 2.688 0.000 0.000", "Ru -1.344 -2.328 0.000", "Ru 1.344 -2.328 0.000", "Ru -2.688 0.000 0.000", "Ru -1.344 2.328 0.000", "Ru 1.344 0.776 -2.206", "Ru -1.344 -0.776 2.206", "Ru 1.344 -0.776 2.206", "Ru 0.000 -1.552 -2.206", "Ru 0.000 1.552 2.206", "Ru -1.344 0.776 -2.206", "Ru 2.672 1.543 2.191", "Ru -2.672 -1.543 -2.191", "Ru 0.000 -3.086 2.191", "Ru 2.672 -1.543 -2.191", "Ru -2.672 1.543 2.191", "Ru 0.000 3.086 -2.191", "Ru 1.336 0.771 4.365", "Ru -1.336 -0.771 -4.365", "Ru 0.000 -1.543 4.365", "Ru 1.336 -0.771 -4.365", "Ru -1.336 0.771 4.365", "Ru 0.000 1.543 -4.365", "Ru 4.015 2.318 0.000", "Ru 0.000 4.636 0.000", "Ru 4.015 -2.318 0.000", "Ru -4.014 -0.776 2.195", "Ru 2.679 3.089 -2.195"]}, "notes_on_the_results": {"doubts": ["The two farthest sites differ by 0.023 eV, or 50% of the largest energy near the fault, so the reference is that uncertain."]}, "run_times": ["r²SCAN relaxation of the perfect crystal, in the DFT code (1 atoms): 14 s on 8 vCPUs (AMD EPYC).", "r²SCAN relaxation of a fault, with single points of it and of the perfect crystal, in the DFT code (16 atoms): 452 s on 16 vCPUs (AMD EPYC).", "a search of a guest's sites and forms on the learned potential PET-MAD (192 atoms): 59 s on 16 vCPUs (Intel Xeon).", "r²SCAN runs of the wide cell without a guest, in the DFT code, 2 runs (192 atoms): 148 to 582 s each on 16 vCPUs (AMD EPYC, Intel Xeon).", "r²SCAN relaxation and single point of a guest at one site, in the DFT code, 5 runs (192 atoms): 1,144 to 3,105 s each on 32 vCPUs (AMD EPYC, AMD EPYC 9755, Intel Xeon).", "PBEsol search for the perfect crystal's volume, in the DFT code (1 atoms): 8 s on 8 vCPUs (AMD EPYC).", "PBEsol single points on r²SCAN's structures, in the DFT code, 3 runs (192 atoms): 1,031 to 3,436 s each on 16 vCPUs (Intel Xeon 6975P-C, Intel Xeon Platinum 8259CL, Intel Xeon Platinum 8488C).", "RPBE search for the perfect crystal's volume, in the DFT code (1 atoms): 7 s on 8 vCPUs (AMD EPYC).", "RPBE single points on r²SCAN's structures, in the DFT code, 3 runs (192 atoms): 982 to 2,629 s each on 16 vCPUs (AMD EPYC 9755, Intel Xeon 6975P-C)."]}